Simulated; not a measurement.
{"series": "A molecule breaks one of a surface atom's bonds (the proton's relay: none; the surface: Si(100)-(2×1), with one F on each dimer atom; the site: 1; the bond: to *Si (a back bond); the atom's end groups: F₃; the atom's bonds to the solid: 1; the earlier steps: 2 × F₂; the reacting element: Ge)", "what_changes": "the etchant", "about": "These values are gathered from the members' own records, and the series may have further members that aren't given here. A pair of members is compared in the methods that have both. The methods disagree on it if two put it in opposite orders, each by more than any stated margin, and it's otherwise too close to tell if one is within that margin. Signs are counted likewise. A percentage is null where the mean size is within the margin. Agreement between methods doesn't show that they're right.", "quantities": [{"quantity": "the adsorption energy, in eV", "methods_and_checks": [{"for": ["F₂"], "about": "Plane-wave PAW DFT on slabs in the DFT code, with no zero-point terms. A learned potential proposed the structures, r²SCAN+rVV10 converged them, and any other method is a single point on those. Where 17 saddles from the same search were set against experiments, mostly for small molecules on silicon and metals, r²SCAN+rVV10's energy from the gas was off by 0.38 eV on average (70% of their mean size), and too low in 16. Against seven measured activation energies of eliminations from silanes, halodisilanes and germanes in the gas, r²SCAN+rVV10 with zero-point terms was off by 0.18 eV on average (8%), and missed our mark on the changes between like reactions (0.28 eV off, or about 100% of their mean size). On those molecules ωB97M-V (7%) and CCSD(T) (5%) met our marks. The highest step of one atom's removal didn't predict the measured activation energies of eight whole etches of Si and SiO₂, and missed our mark. Three of those, all by halogens or their atoms, had a stage for which no path to a stable product was found, and the other five were off by 0.8 eV on average (about 80%). RPBE has no dispersion term, so can put a state that dispersion binds, as it does a large adsorbed molecule, far too high. The methods' agreement is therefore also counted without it."}, {"for": ["HF"], "about": "Plane-wave PAW DFT on slabs in the DFT code, with no zero-point terms. A learned potential proposed the structures, r²SCAN+rVV10 converged them, and any other method is a single point on those. Where 17 saddles from the same search were set against experiments, mostly for small molecules on silicon and metals, r²SCAN+rVV10's energy from the gas was off by 0.38 eV on average (70% of their mean size), and too low in 16. Against seven measured activation energies of eliminations from silanes, halodisilanes and germanes in the gas, r²SCAN+rVV10 with zero-point terms was off by 0.18 eV on average (8%), and missed our mark on the changes between like reactions (0.28 eV off, or about 100% of their mean size). On those molecules ωB97M-V (7%) and CCSD(T) (5%) met our marks. The highest step of one atom's removal didn't predict the measured activation energies of eight whole etches of Si and SiO₂, and missed our mark. Three of those, all by halogens or their atoms, had a stage for which no path to a stable product was found, and the other five were off by 0.8 eV on average (about 80%). RPBE has no dispersion term, so can put a state that dispersion binds, as it does a large adsorbed molecule, far too high. The methods' agreement is therefore also counted without it. A value “on a cluster” is a hybrid's on the slab, corrected to the named method on a cluster that is cut from it, and so isn't independent of that hybrid's."}], "members": [{"member": "F₂", "note": "Its own record lists a doubt. A search for the etchant's first reaction there has a record of its own. Earlier steps left its group in a pit, and the value includes the relief of any strain there.", "r²SCAN+rVV10": -0.17, "HSE06-D3(BJ)": -0.05, "rev-vdW-DF2": -0.1, "RPBE": 0.14, "ωB97M-V": -0.12}, {"member": "HF", "note": "Earlier steps left its group in a pit, and the value includes the relief of any strain there.", "r²SCAN+rVV10": -0.43, "CCSD(T) on a cluster": -0.34, "HSE06-D3(BJ)": -0.29, "rev-vdW-DF2": -0.32, "RPBE": 0.05, "ωB97M-V": -0.37}], "agreement": {"margin": 0.03, "all methods but RPBE and CCSD(T) on a cluster": {"on_each_member's_sign": {"agree": 2, "disagree": 0}, "on_each_pair's_order": {"agree": 1, "disagree": 0}}, "all methods": {"on_each_member's_sign": {"agree": 0, "disagree": 2}, "on_each_pair's_order": {"agree": 1, "disagree": 0}}, "HSE06-D3(BJ) against r²SCAN+rVV10": {"on_each_member's_sign": {"agree": 2, "disagree": 0}, "on_each_pair's_order": {"agree": 1, "disagree": 0}, "mean_difference": 0.13, "mean_absolute_difference_as_percent_of_the_mean_size": 43.3, "mean_absolute_difference_in_changes_between_members_as_percent_of_their_mean_size": 7.7}, "rev-vdW-DF2 against r²SCAN+rVV10": {"on_each_member's_sign": {"agree": 2, "disagree": 0}, "on_each_pair's_order": {"agree": 1, "disagree": 0}, "mean_difference": 0.09, "mean_absolute_difference_as_percent_of_the_mean_size": 30.0, "mean_absolute_difference_in_changes_between_members_as_percent_of_their_mean_size": 15.4}, "ωB97M-V against r²SCAN+rVV10": {"on_each_member's_sign": {"agree": 2, "disagree": 0}, "on_each_pair's_order": {"agree": 1, "disagree": 0}, "mean_difference": 0.055, "mean_absolute_difference_as_percent_of_the_mean_size": 18.3, "mean_absolute_difference_in_changes_between_members_as_percent_of_their_mean_size": 3.8}, "RPBE against r²SCAN+rVV10": {"on_each_member's_sign": {"agree": 0, "disagree": 2}, "on_each_pair's_order": {"agree": 1, "disagree": 0}, "mean_difference": 0.395, "mean_absolute_difference_as_percent_of_the_mean_size": 131.7, "mean_absolute_difference_in_changes_between_members_as_percent_of_their_mean_size": 65.4}}}, {"quantity": "the reaction energy, in eV", "methods_and_checks": [{"for": ["F₂"], "about": "Plane-wave PAW DFT on slabs in the DFT code, with no zero-point terms. A learned potential proposed the structures, r²SCAN+rVV10 converged them, and any other method is a single point on those. Where 17 saddles from the same search were set against experiments, mostly for small molecules on silicon and metals, r²SCAN+rVV10's energy from the gas was off by 0.38 eV on average (70% of their mean size), and too low in 16. Against seven measured activation energies of eliminations from silanes, halodisilanes and germanes in the gas, r²SCAN+rVV10 with zero-point terms was off by 0.18 eV on average (8%), and missed our mark on the changes between like reactions (0.28 eV off, or about 100% of their mean size). On those molecules ωB97M-V (7%) and CCSD(T) (5%) met our marks. The highest step of one atom's removal didn't predict the measured activation energies of eight whole etches of Si and SiO₂, and missed our mark. Three of those, all by halogens or their atoms, had a stage for which no path to a stable product was found, and the other five were off by 0.8 eV on average (about 80%). RPBE has no dispersion term, so can put a state that dispersion binds, as it does a large adsorbed molecule, far too high. The methods' agreement is therefore also counted without it."}, {"for": ["HF"], "about": "Plane-wave PAW DFT on slabs in the DFT code, with no zero-point terms. A learned potential proposed the structures, r²SCAN+rVV10 converged them, and any other method is a single point on those. Where 17 saddles from the same search were set against experiments, mostly for small molecules on silicon and metals, r²SCAN+rVV10's energy from the gas was off by 0.38 eV on average (70% of their mean size), and too low in 16. Against seven measured activation energies of eliminations from silanes, halodisilanes and germanes in the gas, r²SCAN+rVV10 with zero-point terms was off by 0.18 eV on average (8%), and missed our mark on the changes between like reactions (0.28 eV off, or about 100% of their mean size). On those molecules ωB97M-V (7%) and CCSD(T) (5%) met our marks. The highest step of one atom's removal didn't predict the measured activation energies of eight whole etches of Si and SiO₂, and missed our mark. Three of those, all by halogens or their atoms, had a stage for which no path to a stable product was found, and the other five were off by 0.8 eV on average (about 80%). RPBE has no dispersion term, so can put a state that dispersion binds, as it does a large adsorbed molecule, far too high. The methods' agreement is therefore also counted without it. A value “on a cluster” is a hybrid's on the slab, corrected to the named method on a cluster that is cut from it, and so isn't independent of that hybrid's."}], "members": [{"member": "F₂", "note": "Its own record lists a doubt. A search for the etchant's first reaction there has a record of its own. Earlier steps left its group in a pit, and the value includes the relief of any strain there.", "r²SCAN+rVV10": -6.17, "HSE06-D3(BJ)": -6.13, "rev-vdW-DF2": -5.92, "RPBE": -6.51, "ωB97M-V": -6.2}, {"member": "HF", "note": "Earlier steps left its group in a pit, and the value includes the relief of any strain there.", "r²SCAN+rVV10": 0.11, "CCSD(T) on a cluster": 0.05, "HSE06-D3(BJ)": 0.09, "rev-vdW-DF2": 0.09, "RPBE": -0.73, "ωB97M-V": 0.14}], "agreement": {"margin": 0.03, "all methods but RPBE and CCSD(T) on a cluster": {"on_each_member's_sign": {"agree": 2, "disagree": 0}, "on_each_pair's_order": {"agree": 1, "disagree": 0}}, "all methods": {"on_each_member's_sign": {"agree": 1, "disagree": 1}, "on_each_pair's_order": {"agree": 1, "disagree": 0}}, "HSE06-D3(BJ) against r²SCAN+rVV10": {"on_each_member's_sign": {"agree": 2, "disagree": 0}, "on_each_pair's_order": {"agree": 1, "disagree": 0}, "mean_difference": 0.01, "mean_absolute_difference_as_percent_of_the_mean_size": 1.0, "mean_absolute_difference_in_changes_between_members_as_percent_of_their_mean_size": 1.0}, "rev-vdW-DF2 against r²SCAN+rVV10": {"on_each_member's_sign": {"agree": 2, "disagree": 0}, "on_each_pair's_order": {"agree": 1, "disagree": 0}, "mean_difference": 0.115, "mean_absolute_difference_as_percent_of_the_mean_size": 4.3, "mean_absolute_difference_in_changes_between_members_as_percent_of_their_mean_size": 4.3}, "ωB97M-V against r²SCAN+rVV10": {"on_each_member's_sign": {"agree": 2, "disagree": 0}, "on_each_pair's_order": {"agree": 1, "disagree": 0}, "mean_difference": 0.0, "mean_absolute_difference_as_percent_of_the_mean_size": 1.0, "mean_absolute_difference_in_changes_between_members_as_percent_of_their_mean_size": 1.0}, "RPBE against r²SCAN+rVV10": {"on_each_member's_sign": {"agree": 1, "disagree": 1}, "on_each_pair's_order": {"agree": 1, "disagree": 0}, "mean_difference": -0.59, "mean_absolute_difference_as_percent_of_the_mean_size": 18.8, "mean_absolute_difference_in_changes_between_members_as_percent_of_their_mean_size": 8.0}}}]}